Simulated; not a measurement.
{"formula": "Na5AgGe2S7", "space_group": "C2/c", "property": "lattice thermal conductivity", "of": {"temperature_K": 600}, "method": {"name": "the phonons' Boltzmann equation with three-phonon, four-phonon and isotope scattering, and wave-like tunnelling between branches, on forces from r²SCAN", "program": "The DFT code, phono3py 4.13 and FourPhonon 1.3, with our own scripts for the force constants", "known_error": "In our tests near 300 K, some in PBEsol, crystals that were too anharmonic for this method or had imaginary modes came out at 0.3 to 4 times the measured value."}, "notes": ["Wavevectors q are in the reciprocal axes of the conventional cell.", "The remaining notes are on the crystal's structure and ground state.", "r²SCAN puts Cu's and Ag's filled d levels too high, so such a compound's gap is typically 0.6 to 1.1 eV too narrow, and can close."], "caution": "Some of these results are doubtful; see the notes after them.", "values": {"conductivity_W_per_m_K": null}, "structure": {"cell": {"a": 9.154, "b": 10.255, "c": 14.779, "beta": 103.89}, "sites": [["Na", "4a", 0, 0, 0], ["Na", "8f", 0.119, 0.3549, 0.0816], ["Na", "8f", 0.2435, 0.2236, 0.3599], ["Ag", "4e", 0, 0.9166, 0.25], ["Ge", "8f", 0.1592, 0.4223, 0.8603], ["S", "4e", 0, 0.4576, 0.25], ["S", "8f", 0.0625, 0.2368, 0.8928], ["S", "8f", 0.1307, 0.1128, 0.1837], ["S", "8f", 0.1953, 0.4338, 0.4746]], "relaxed_in": "r²SCAN", "starting_structure": "a measured one from the Crystallography Open Database"}, "ground_state": {"method": "r²SCAN", "program": "dft", "energy_above_hull_meV_per_atom": 0, "magnetic_order": "none"}, "notes_on_the_results": {"notes": ["The conductivity isn't settled, since in displacements as large as thermal motion's at 600 K the cubic forces are 31.3% of the harmonic ones, and we trust force constants of the lattice at rest only up to 30%. The fitted force constants give no imaginary phonon.", "Its phonons' widths are on average 21.2% of their frequencies, counting none as over 100%, where we trust this perturbation theory only up to 8%. Without four-phonon scattering, whose calculated rates are unsure once they are so high, the mean width would be 12.7%. The solution itself came to 0.41 W/(m K), as a mean over directions. That and the figures below may be far off, and count as no values. In our tests, crystals that were too anharmonic mostly came out at 0.4 to 0.9 times their measured conductivities, but CuI at 4 times. The force constants were fitted to the forces in 70 randomly displaced supercells, with Born charges found by perturbation theory with r²SCAN.", "By direction, the solution came to 0.43 W/(m K) along a, 0.40 along b and 0.41 along c, and its principal values are 0.40, 0.40 and 0.45. The lowest lies along b.", "The heat capacity is 1.81 MJ/(m³ K). In displacements as large as classical thermal motion's, the cubic forces are 31% of the harmonic ones. The strongest bonds set that figure, which says little of a loosely held atom. Over all the modes, most of which carry little heat, the phonons' widths are on average 21.2% of their frequencies, and would be 12.7% without four-phonon scattering. Four-phonon collisions make 38% of the scattering of those that carry the heat.", "Half of the heat is carried by phonons below 41 cm⁻¹, and nine tenths below 362, in a spectrum that reaches 434 and whose widest gap runs from 254 to 325. Half is carried by free paths of over 0.86 nm, in modes that hold 1.0% of the heat capacity. Half is carried by phonons that are faster than 1.3 km/s, and half by those that live longer than 0.60 ps. These medians follow whichever modes still carry the heat, so more scattering can raise them.", "By frequency, in steps of 50 cm⁻¹ from zero, the shares of the heat are 60, 15, 8, 5, 2, 0, 0, 4 and 6%. By branch, counted from the lowest at each wavevector, the first 6 carry 16, 14, 9, 7, 5 and 4%, and the other 84 together 44%.", "These are the 8 modes with the largest shares of the heat on this mesh of 210 wavevectors, each with its number of equivalent wavevectors, its frequency, speed and lifetime, and their joint share: branch 2 at q = (1/7, 0, 0), ×2, 13 cm⁻¹, 2.4 km/s, 13 ps, 8.0%; branch 1 at q = (1/7, 0, 0), ×2, 11 cm⁻¹, 2.1 km/s, 9.3 ps, 4.5%; branch 3 at q = (1/7, 0, 0), ×2, 18 cm⁻¹, 2.9 km/s, 4.1 ps, 3.5%; branch 1 at q = (0, 1/5, 0), ×2, 13 cm⁻¹, 1.8 km/s, 6.5 ps, 3.1%; branch 1 at q = (1/7, 0, −1/3), ×2, 17 cm⁻¹, 2.2 km/s, 2.8 ps, 2.1%; branch 2 at q = (1/7, 1/5, 0), ×4, 20 cm⁻¹, 2.1 km/s, 1.9 ps, 2.0%; branch 2 at q = (0, 1/5, 0), ×2, 16 cm⁻¹, 2.2 km/s, 2.6 ps, 1.9%; branch 1 at q = (0, 1/5, 1/3), ×4, 20 cm⁻¹, 1.7 km/s, 2.0 ps, 1.5%. The modes nearest Γ also stand for the longer waves that the mesh misses, so their shares, and those of the lowest frequencies, depend on the mesh. The four-phonon rates are sampled at random, so the lifetime and share of a mode that is scattered mostly that way can be far off.", "It would be 16% higher without four-phonon scattering, the same with one isotope of each element, and the same by relaxation times, which treat every collision as resisting the flow. Tunnelling between modes gives 82% of it, or 0.34 W/(m K), which is left out of the shares of the heat above. Our own correction for the longest sound waves, which phono3py's mesh samples poorly, gives 2% of the conductivity. In grains of 100 nm, whose walls scatter every phonon, it is 0.41 W/(m K), or 100% as much. That includes 0.34 W/(m K) of tunnelling, which was calculated again with the walls' scattering added to the modes' widths. Of the heat in those grains, tunnelling aside, half is carried below 43 cm⁻¹ and nine tenths below 364, and the lowest three branches carry 37%. With tunnelling, the conductivity within such a grain is 0.42 W/(m K) along a, 0.40 along b and 0.41 along c. Tunnelling isn't calculated again for the mean values without four-phonon scattering and with one isotope of each element, but is held at 0.34 W/(m K).", "By the fitted force constants, the lowest optical mode at Γ is 26 cm⁻¹, moving the atoms mostly along a, with 96% of its kinetic energy on Ag; and the lowest mode of the waves that double the cell, at q = (0, 0, 1/2), is 22 cm⁻¹, moving the atoms mostly along a, with 61% of its kinetic energy on Ag, 18% on S and 13% on Ge. Under 40 cm⁻¹ the fit can be off by tens of cm⁻¹, and can hide a weak instability. A mode can be low because its atoms are heavy, so these shares needn't show which atom is held most loosely.", "At 600 K its phonons are strongly damped. Heat then also shifts their frequencies, which is left out, and can change the value by a third or more.", "A separate calculation of its harmonic spectrum, by frozen waves, found no imaginary mode at its own wavevectors."]}, "run_times": {"this_property": ["Drawing of randomly displaced supercells: 3 s on 4 vCPUs (AMD EPYC).", "r²SCAN single point, 74 runs: from 11 s (90 atoms, 4 k-points) to 2.2 min (150 atoms, 8 k-points) on 16 vCPUs, summing to 54 min.", "r²SCAN DFPT permittivity and Born charges with their ground state (30 atoms, 24 k-points, further k-points of its own for the field's response): 6.4 min on 4 vCPUs (Intel Xeon Platinum 8259CL).", "phono3py and FourPhonon, phonon Boltzmann transport with three-phonon scattering and randomly sampled four-phonon processes, after a fit of force constants to given forces (30 atoms, 210 three-phonon q-points): 13 min on 16 vCPUs (Intel Xeon).", "Together these used 18 vCPU-hours."]}}